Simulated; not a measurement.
{"formula": "SrTc2O8", "space_group": "R-3", "property": "relaxed structure and formation energy", "method": {"name": "r²SCAN", "program": "dft", "known_error": "On oxides and halides in our tests, it missed measured formation enthalpies by 0.07 eV per atom and volumes by 1% on average. Its competing phases and elements may have used any of our builds. Put on one zero, their energies agreed within 0.13 meV per atom in nine of ten, but about one magnetic run in fifty ended in another state."}, "notes": ["The hull is built from a list of measured and predicted phases of these elements, in the same method. Most of those were relaxed by a learned potential and then loosely by DFT, which in a few left the potential's cell as it was.", "In our tests the cohesive energies of 22 transition metals missed by 0.4 eV per atom on average, and a compound carries its elements' errors in proportion.", "The density takes Tc's mass number as 98.", "A label such as O1 counts that element's sites, in the structure's order.", "The formation energy is relative to fcc Sr (ferromagnetic in r²SCAN, unlike the real metal; the moments lower that metal by about 8 meV per Sr atom), hcp Tc and O₂ molecules.", "Technetium has no stable isotope, so this crystal is radioactive.", "The gap in r²SCAN is typically 20 to 30% too narrow, by our tests."], "values": {"formation_energy_eV_per_atom": -1.967, "energy_above_hull_meV_per_atom": 0, "cohesive_energy_eV_per_atom": 5.33, "band_gap_eV": 3.62, "gap_is_direct": false, "least_direct_gap_eV": 3.66, "density_g_per_cm3": 3.81, "volume_Å3_per_atom": 16.3, "magnetic_order": "none", "dimensions_of_bonding": 3, "is_polar": false, "nearest_neighbours_Å": {"Tc–O": 1.71, "Sr–O": 2.53}, "neighbours": {"Sr": "8 O (2 at 2.53 and 6 at 2.63 Å) [SrO₈ cube]", "Tc": "4 O at 1.71 Å [TcO₄ tetrahedron]", "O1": "1 Tc at 1.71 Å and 1 Sr at 2.53 Å", "O2": "1 Tc at 1.71 Å and 1 Sr at 2.63 Å"}, "lowest_mixture_of_other_formulas": [{"formula": "SrTcO4", "space_group": "I4_1/a", "share_of_atoms": 0.545, "formation_energy_eV_per_atom": -2.267, "structure_is_from": "OQMD"}, {"formula": "Tc2O7", "space_group": "Pbca", "share_of_atoms": 0.409, "formation_energy_eV_per_atom": -1.381, "structure_is_from": "the Materials Project"}, {"formula": "O2", "space_group": "C2/m", "share_of_atoms": 0.045, "formation_energy_eV_per_atom": -0.028, "structure_is_from": "the Materials Project"}], "energy_above_that_mixture_meV_per_atom": -164}, "structure": {"cell": {"a": 7.022, "c": 12.597}, "sites": [["Sr", "3a", 0, 0, 0], ["Tc", "6c", 0, 0, 0.337], ["O", "6c", 0, 0, 0.201], ["O", "18f", 0.0605, 0.2534, 0.6164]], "relaxed_in": "r²SCAN", "before_relaxation": {"source": "a calculated one from the Alexandria database", "space_group": "P-1", "cell": {"a": 5.886, "b": 5.947, "c": 6.16, "alpha": 73.29, "beta": 73.64, "gamma": 76.2}, "sites": [["Sr", "1a", 0, 0, 0], ["Tc", "2i", 0.3353, 0.3319, 0.3289], ["O", "2i", 0.199, 0.1909, 0.2005], ["O", "2i", 0.2067, 0.6317, 0.2926], ["O", "2i", 0.2992, 0.1998, 0.6255], ["O", "2i", 0.3593, 0.6923, 0.8013]]}}, "notes_on_the_results": {"notes": ["DFT reaches this structure both by itself and after a learned potential has taken the relaxation's first steps. No distortion of lower symmetry was looked for, except any that an order of spins or orbitals brings, so the crystal may be unstable against one.", "The crystal's relaxation began in space group P-1 with 11 atoms in the primitive cell, and ended within 0.03 Å of the higher symmetry of space group R-3.", "Through its 8 O, Sr shares corners with 8 Tc. Through its 4 O, Tc shares corners with 4 Sr.", "No other structure of this formula was found to lie lower.", "No moments survive from a start with parallel spins.", "The band gap is indirect, from a point near k = (0.06, 0.19, 0.36) to the zone-boundary point k = (0.5, 0, 0.5). The least direct gap lies at a point near k = (0.34, 0.13, 0.58). Here k is in the reciprocal axes of the conventional cell."]}, "run_times": {"relaxation_and_ground_state": ["The learned potential PET-MAD, first guess at the structure, which DFT may not use (11 atoms): 12 s on 4 vCPUs (Intel Xeon).", "r²SCAN single point, 2 runs (11 atoms, 60 k-points, spin-polarised): 18 to 23 s each on 4 vCPUs (Intel Xeon).", "r²SCAN relaxation, 3 runs (11 atoms): from 8 s (36 k-points, 6 steps) to 11 s (252 k-points, 2 steps) on 16 vCPUs (Intel Xeon), summing to 29 s.", "r²SCAN single point with band energies, 2 runs (11 atoms, 60 k-points): 7 s (bands at 99 k-points) and 9 s (bands at 212 k-points) on 16 vCPUs (Intel Xeon).", "r²SCAN single point with band energies, 2 runs (11 atoms, 60 k-points): 14 s (bands at 45 k-points) and 16 s (bands at 15 k-points) on 4 vCPUs (Intel Xeon).", "Together these used 18 vCPU-minutes."]}}